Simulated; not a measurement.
{"formula": "MnCu3Au4", "space_group": "Pmma", "property": "Bader charges", "method": {"name": "r²SCAN, with Bader's analysis of the density", "program": "our DFT code", "known_error": "In our tests on over 100 crystals, our DFT code's and VASP's mean charges of an element differed by 0.01 e in the median, and by about 0.3 e at most, in perchlorates, where our DFT code's match a calculation with all the electrons."}, "notes": ["Sites are numbered by element in the order of the structure's list, and are given only where an element's atoms differ by 0.05 e or more.", "A Bader charge is not an oxidation state: in a salt it's usually smaller, and in an alloy it also counts how the atoms share the space.", "Our own script averages the atoms' charges, and gives any maximum of the density on a bond between two like atoms of a non-metal or metalloid to those atoms.", "Electrons between the atoms, as in an electride, count as an atom's unless the density has a maximum there.", "The values leave out spin–orbit coupling.", "The remaining notes are on the crystal's structure and ground state.", "r²SCAN can give a metal moments that are too large, or that the real one lacks, and can choose the wrong order."], "caution": "The crystal's structure or ground state is in some doubt; see the notes after the results.", "structure": {"cell": {"a": 9.019, "b": 5.757, "c": 4.62}, "sites": [["Mn", "2a", 0, 0, 0], ["Cu", "2b", 0, 0.5, 0], ["Cu", "2e", 0.25, 0, 0.3884], ["Cu", "2f", 0.25, 0.5, 0.3865], ["Au", "4h", 0, 0.254, 0.5], ["Au", "4k", 0.25, 0.2539, 0.8952]], "relaxed_in": "r²SCAN", "starting_structure": "a calculated one from the Alexandria database"}, "values": {"mean_charges_e": {"Mn": 1.03, "Cu": 0.32, "Au": -0.5}, "charges_of_unlike_sites_e": {"Cu1": 0.29, "Cu2": 0.32, "Cu3": 0.36}, "mean_basin_volumes_Å3": {"Mn": 10.5, "Cu": 11.3, "Au": 18.8}}, "ground_state": {"method": "r²SCAN", "program": "our DFT code", "energy_above_hull_meV_per_atom": 20, "magnetic_order": "ferromagnetic", "kind_of_order_is_decided_in_this_method": false}, "notes_on_the_results": {"notes": ["The remaining notes are on the crystal's structure and ground state.", "The magnetic order is undecided, since the lowest states are too close to rank with confidence."]}, "run_times": {"this_property": ["Our DFT code, r²SCAN single point with Bader charges (16 atoms, 384 k-points, spin-polarised): 68 s on 16 vCPUs (AMD EPYC)."]}}